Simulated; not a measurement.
{"formula": "La3AlO", "space_group": "Pm-3m", "property": "relaxed structure and formation energy", "method": {"name": "r²SCAN+rVV10", "program": "dft", "known_error": "On compounds with a large volume per atom in our tests, it missed measured formation enthalpies by 0.06 eV per atom and volumes by 1.7% on average. Its competing phases and elements may have used one too. Put on one zero, their energies agreed within 0.13 meV per atom in nine of ten, but about one magnetic run in fifty ended in another state."}, "notes": ["A learned potential took the relaxation's first steps, and DFT finished it. No distortion of lower symmetry was looked for, except any that an order of spins or orbitals brings, so the crystal may be unstable against one.", "The hull is built from a list of measured and predicted phases of these elements, in the same method. Most of those were relaxed by a learned potential and then loosely by DFT, which in a few left the potential's cell as it was.", "The states at the Fermi level are averaged over about 0.1 eV.", "The formation energy is relative to double hcp La, fcc Al and O₂ molecules.", "Our list of phases has no other structure of this formula, so none was compared.", "The relaxed crystal is itself among the listed phases, one from the Materials Project."], "values": {"formation_energy_eV_per_atom": -1.486, "energy_above_hull_meV_per_atom": 0, "cohesive_energy_eV_per_atom": 5.34, "band_gap_eV": 0.0, "states_at_fermi_level_per_eV_per_atom": 0.48, "unenhanced_sommerfeld_coefficient_mJ_per_K2_per_mol_of_atoms": 1.14, "density_g_per_cm3": 6.04, "volume_Å3_per_atom": 25.28, "magnetic_order": "none", "dimensions_of_bonding": 3, "is_polar": false, "nearest_neighbours_Å": {"La–O": 2.51, "La–Al": 3.55}, "neighbours": {"La": "2 O at 2.51 Å (180° apart), 8 La at 3.55 Å and 4 Al at 3.55 Å", "Al": "12 La at 3.55 Å [cuboctahedron]", "O": "6 La at 2.51 Å [OLa₆ octahedron]"}, "lowest_mixture_of_other_formulas": [{"formula": "La3Al", "space_group": "P6_3/mmc", "share_of_atoms": 0.4, "formation_energy_eV_per_atom": -0.265, "structure_is_from": "the Materials Project"}, {"formula": "LaO", "space_group": "Fm-3m", "share_of_atoms": 0.4, "formation_energy_eV_per_atom": -3.13, "structure_is_from": "the Materials Project"}, {"formula": "LaAl", "space_group": "Cmcm", "share_of_atoms": 0.2, "formation_energy_eV_per_atom": -0.467, "structure_is_from": "the Materials Project"}], "energy_above_that_mixture_meV_per_atom": -34}, "structure": {"cell": {"a": 5.018}, "sites": [["La", "3c", 0, 0.5, 0.5], ["Al", "1a", 0, 0, 0], ["O", "1b", 0.5, 0.5, 0.5]], "relaxed_in": "r²SCAN+rVV10", "before_relaxation": {"source": "a calculated one from the Materials Project", "space_group": "Pm-3m", "cell": {"a": 5.031}, "sites": [["La", "3c", 0, 0.5, 0.5], ["Al", "1a", 0, 0, 0], ["O", "1b", 0.5, 0.5, 0.5]]}}, "notes_on_the_results": {"notes": ["Weak moments appear on a coarse mesh of k-points, but not on the finest."]}, "run_times": {"relaxation_and_ground_state": ["The learned potential PET-MAD, first guess at the structure, which DFT may not use (5 atoms): 11 s on 4 vCPUs (AMD EPYC).", "r²SCAN+rVV10 single point, 10 runs: from 4 s (5 atoms, 256 k-points, light settings) to 22 s (10 atoms, 128 k-points, spin-polarised, light settings) on 4 vCPUs (AMD EPYC), summing to 1.8 min.", "r²SCAN+rVV10 relaxation, 2 runs (5 atoms, 500 k-points, spin-polarised, 4 steps): 7 s each on 16 vCPUs (AMD EPYC).", "r²SCAN+rVV10 single point with band energies (5 atoms, 500 k-points, bands at 100 k-points): 13 s on 4 vCPUs (AMD EPYC).", "Together these used 12 vCPU-minutes."]}}